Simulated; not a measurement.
{"formula": "AgPdBr3", "space_group": "P-1", "property": "band gap", "method": {"name": "HSE06, without phonons or spin–orbit coupling, but for the values that name the coupling", "program": "dft", "known_error": "In our tests on nine compounds of Pd, Pt or Ir without moments, none an oxide, fluoride or chloride, HSE06 missed the measured gap by 0.3 eV on average, either way."}, "notes": ["HSE06's band edges were sought on its k-mesh, at points where the ground state's bands lie at or near their edges, and where its own levels pointed to a narrower gap. So a place that symmetry doesn't fix is usually taken from those bands, and is only rough.", "Coordinates of k are in the reciprocal axes of the conventional cell."], "values": {"band_gap_eV": 2.28, "gap_type": "indirect", "valence_top_at": "zone-boundary point k = (0.5, 0, 0)", "conduction_bottom_at": "near k = (0.22, −0.35, 0.42)", "least_direct_gap_eV": 2.35, "least_direct_gap_at": "near k = (0.19, −0.36, 0.58)", "band_gap_with_spin_orbit_eV": 2.26}, "structure": {"cell": {"a": 4.625, "b": 6.986, "c": 9.143, "alpha": 112.74, "beta": 97.28, "gamma": 99.13}, "sites": [["Ag", "2i", 0.2121, 0.4221, 0.3938], ["Pd", "2i", 0.1888, 0.5143, 0.8446], ["Br", "2i", -0.0071, 0.7578, 0.0618], ["Br", "2i", 0.3597, 0.2562, 0.6239], ["Br", "2i", 0.3525, 0.8001, 0.7609]], "relaxed_in": "r²SCAN+rVV10", "starting_structure": "a calculated one from the Alexandria database"}, "ground_state": {"method": "r²SCAN+rVV10", "program": "dft", "energy_above_hull_meV_per_atom": 29, "band_gap_eV": 1.2, "magnetic_order": "none"}, "notes_on_the_results": {"notes": ["The gap with spin–orbit coupling is HSE06's, less the 0.02 eV that the coupling takes from the gap in r²SCAN on this structure."]}, "run_times": {"this_property": ["HSE06 single point with band energies (10 atoms, 72 k-points, bands at 7 k-points): 28 s on 32 vCPUs (Intel Xeon).", "r²SCAN single point (10 atoms, 45 k-points): 16 s on 4 vCPUs (Intel Xeon).", "r²SCAN single point (10 atoms, 160 k-points): 10 s on 16 vCPUs (Intel Xeon).", "r²SCAN single point with band energies, 2 runs (10 atoms, 45 k-points): 9 s (bands at 141 k-points) and 19 s (bands at 107 k-points) on 16 vCPUs (Intel Xeon).", "r²SCAN single point with band energies (10 atoms, 45 k-points, bands at 15 k-points): 20 s on 4 vCPUs (Intel Xeon).", "r²SCAN+SOC single point with band energies (10 atoms, 45 k-points, with a search for the band edges over many further k-points): 10 s on 16 vCPUs (AMD EPYC).", "Together these used 30 vCPU-minutes.", "Of these, the runs added for a study of the band edges with spin–orbit coupling (methods run: r²SCAN, r²SCAN+SOC) used 15 vCPU-minutes.", "A calculation may also rest on runs that weren't added for it."]}}